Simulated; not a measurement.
{"formula": "SrCaVF6", "space_group": "P-31c", "property": "orbital make-up of the electronic states", "method": {"name": "r²SCAN+U (U = 1 eV on V), with Löwdin's projections of the states", "program": "our DFT code", "known_error": "In our tests on eleven compounds of Cr to Ni, VASP's U, which acts on other orbitals than our DFT code's, gave the d states 1 to 9 points more of the valence edge, in one made the lowest empty state another band's, and moved the d states' centre up by up to 0.4 eV and the anion's p down by up to 0.6 in the five where those were compared, while another choice of orbitals often changes a share by 10 to 60% of itself."}, "notes": ["Our DFT code projects the states on free atoms' orbitals, made orthogonal by Löwdin's method, and our own script averages over energy, so counts and shares are approximate.", "A shell's centre is the mean energy of the middle 80% of its filled states, over all its element's atoms, and its marks are the means around their 10% and 90% points. Its count includes its share of the bonds, so a formally empty shell has one too.", "What a shell has below the lowest energy that is counted, as in the 2s bands of N, O and F, is left out, so its count can be short.", "Energies are from the valence-band top, and states are counted down to −12 eV. A shell may have gaps between its marks, so its centre is a mean and needn't be a level. Weight in a distant band can pull a mark far out, and the centre too.", "The U lowers the filled states of the shell that it acts on and raises the empty ones, so these figures depend on its size.", "The shares of the highest filled and the lowest empty state are means over any states that are degenerate with them. Those within 0.3 eV can differ, since a flatter band nearby can outweigh that state.", "The empty d shells of Sr and Ca are projected on for the shares, and not for the counts.", "The d shells of Sr and Ca are wide enough to take in part of the neighbours' states, so their weight in the filled states can be too high.", "The remaining notes are on the crystal's structure and ground state.", "In our tests on five chlorides and bromides, the gap in r²SCAN with a U was up to 1.5 eV too narrow. We have tested no fluoride, whose gap may be several eV too narrow.", "r²SCAN+U can choose the wrong magnetic order, or give one to a crystal that really has none."], "caution": "Some of these results are doubtful; see the notes after them.", "values": {"filled_shells": {"V 3d": {"electrons_per_atom": 3.4, "centre_eV": -0.78, "lower_mark_eV": -6.4, "upper_mark_eV": 0.0}, "F 2p": {"electrons_per_atom": 5.8, "centre_eV": -6.04, "lower_mark_eV": -6.8, "upper_mark_eV": -5.3}}, "shares_within_0.3_eV_of_the_valence_band_top_percent": {"V 3d": 92, "F 2p": 8}, "shares_within_0.3_eV_of_the_conduction_band_bottom_percent": {"Ca 3d": 1, "F 2p": 1, "the rest": 97}, "shares_of_the_highest_filled_state_percent": {"V 3d": 92, "F 2p": 8}, "shares_of_the_lowest_empty_state_percent": {"Ca 3d": 1, "the rest": 99}, "other_spins_edge_below_the_valence_band_top_eV": 5.16, "other_spins_edge_above_the_conduction_band_bottom_eV": 0.22, "top_and_bottom_have_opposite_spins": false}, "structure": {"cell": {"a": 5.668, "c": 10.229}, "sites": [["Sr", "2b", 0, 0, 0], ["Ca", "2c", "1/3", "2/3", 0.25], ["V", "2d", "2/3", "1/3", 0.25], ["F", "12i", 0.0212, 0.3603, 0.6385]], "relaxed_in": "r²SCAN+U (U = 1 eV on V)", "starting_structure": "a calculated one from the Alexandria database"}, "ground_state": {"method": "r²SCAN+U", "program": "our DFT code", "energy_above_hull_meV_per_atom": 74, "magnetic_order": "ferromagnetic", "kind_of_order_is_decided_in_this_method": false}, "notes_on_the_results": {"notes": ["The rest of the states lies in shells that aren't named, such as most elements' outer s, or in no orbital, as between the atoms. At the conduction-band bottom it is so large that the named shells are a poor description. Most metals' empty p shells aren't projected on, so their neighbours' counts and shares take in part of that weight.", "The remaining notes are on the crystal's structure and ground state.", "The magnetic order is undecided, since the lowest states are too close to rank with confidence.", "The gap depends on the order: in r²SCAN+U and on the same k-points, another state, with opposed spins and no net moment, has a gap that is 0.11 eV wider."]}, "run_times": {"this_property": ["Our DFT code, r²SCAN+U single point with density of states, 2 runs (18 atoms, 75 k-points, 864-point k-mesh for the density of states, spin-polarised): 38 s each on 16 vCPUs (AMD EPYC).", "Of these, the runs added for the analysis of the shells (methods run: r²SCAN+U) used 10 vCPU-minutes.", "Of these, the runs added for the analysis of the band edges (methods run: r²SCAN+U) used 10 vCPU-minutes.", "A calculation may also rest on runs that weren't added for it."]}}